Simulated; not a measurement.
{"formula": "Ag2BeSnS4", "space_group": "I-4", "property": "band gap under pressure", "method": {"name": "r²SCAN, from cells of slightly less and more volume with the shape and atoms relaxed, at 0 K", "program": "dft", "known_error": "In our tests of r²SCAN on nine mostly stiff crystals without moments, the gap's dE/d ln V was on average 1.0 eV from the measured one and its dE/dP 7 meV per GPa, though a soft crystal's error per GPa can be many times that."}, "notes": ["The slopes leave out spin–orbit coupling, which can change them.", "The remaining notes are on the crystal's structure and ground state.", "r²SCAN puts Cu's and Ag's filled d levels too high, so such a compound's gap is typically 0.6 to 1.1 eV too narrow, and can close."], "values": {"gap_slope_with_pressure_meV_per_GPa": 30.9, "gap_slope_with_log_volume_eV": -2.04, "least_direct_gap_slope_with_log_volume_eV": -2.04, "hydrostatic_bulk_modulus_GPa": 66.1}, "structure": {"cell": {"a": 5.734, "c": 10.321}, "sites": [["Ag", "2a", 0, 0, 0], ["Ag", "2c", 0, 0.5, 0.25], ["Be", "2b", 0, 0, 0.5], ["Sn", "2d", 0, 0.5, 0.75], ["S", "8g", 0.2079, 0.2273, 0.6133]], "relaxed_in": "r²SCAN", "starting_structure": "a calculated one from the Alexandria database"}, "ground_state": {"method": "r²SCAN", "program": "dft", "energy_above_hull_meV_per_atom": 2, "band_gap_eV": 1.41, "band_gap_with_spin_orbit_eV": 1.4, "magnetic_order": "none"}, "notes_on_the_results": {"notes": ["With 2% less and more volume (steps of 0.02 in ln V), and the shape and atoms relaxed, the pressure changes by +1.38 and −1.26 GPa, which is a bulk modulus of 66.1 GPa. Each 1% of volume changes a by 0.28% and c by 0.44%.", "The r²SCAN gap changes by +42 meV when squeezed and by −40 meV when stretched, so dE/d ln V is −2.04 eV and dE/dP is 30.9 meV per GPa.", "The gap stays direct, so the least direct gap has nearly the same slope."]}, "run_times": {"this_property": ["r²SCAN relaxation in a fixed cell, 7 runs (8 atoms, 245 k-points): from 5 s (1 step) to 15 s (2 steps) on 16 vCPUs, summing to 65 s.", "r²SCAN single point with band energies, 3 runs (8 atoms, 4×4×4 k-mesh, bands at 44 k-points): 7 to 11 s each on 4 vCPUs (AMD EPYC), summing to 25 s.", "Together these used 19 vCPU-minutes."]}}